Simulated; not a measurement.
{"formula": "Li6SnI8", "space_group": "Fm-3m", "property": "relaxed structure and formation energy", "method": {"name": "r²SCAN+rVV10", "program": "our DFT code"}, "notes": ["A learned potential took the relaxation's first steps, and DFT finished it. No distortion of lower symmetry was looked for, except any that an order of spins or orbitals brings, so the crystal may be unstable against one.", "The values with spin–orbit coupling rest on a further run, with no atom moved. All the others leave it out. In our tests on six compounds, our DFT code and VASP differed by 0.01 eV per atom on average in the coupling's effect on the formation energy.", "The hull is built from a list of measured and predicted phases of these elements, in the same method. Most of those were relaxed by a learned potential and then loosely by DFT, which in a few left the potential's cell as it was.", "A label such as I1 counts that element's sites, in the structure's order.", "The formation energy is relative to bcc Li, grey Sn and solid I₂.", "Our list of phases has no other structure of this formula, so none was compared.", "The gap of a halide in r²SCAN+rVV10 is typically 25 to 35% too narrow, by our tests."], "structure": {"cell": {"a": 12.088}, "sites": [["Li", "24d", 0, 0.25, 0.25], ["Sn", "4a", 0, 0, 0], ["I", "8c", 0.25, 0.25, 0.25], ["I", "24e", 0.2587, 0, 0]], "relaxed_in": "r²SCAN+rVV10", "before_relaxation": {"source": "a calculated one from the Alexandria database", "space_group": "Fm-3m", "cell": {"a": 12.222}, "sites": [["Li", "24d", 0, 0.25, 0.25], ["Sn", "4a", 0, 0, 0], ["I", "8c", 0.25, 0.25, 0.25], ["I", "24e", 0.2578, 0, 0]]}}, "values": {"formation_energy_eV_per_atom": -1.186, "energy_above_hull_meV_per_atom": 11, "cohesive_energy_eV_per_atom": 2.84, "band_gap_eV": 2.68, "gap_is_direct": false, "least_direct_gap_eV": 3.01, "density_g_per_cm3": 4.42, "volume_Å3_per_atom": 29.43, "magnetic_order": "none", "formation_energy_with_spin_orbit_eV_per_atom": -1.169, "band_gap_with_spin_orbit_eV": 2.61, "least_direct_gap_with_spin_orbit_eV": 2.92, "dimensions_of_bonding": 3, "is_polar": false, "nearest_neighbours_Å": {"Li–I": 3.02, "Sn–I": 3.13}, "neighbours": {"Li": "6 I at 3.02 Å [LiI₆ octahedron, angles 86 to 94°]", "Sn": "6 I at 3.13 Å [SnI₆ octahedron]", "I1": "6 Li at 3.02 Å", "I2": "4 Li at 3.02 Å and 1 Sn at 3.13 Å"}, "lowest_mixture_of_other_formulas": [{"formula": "LiI", "space_group": "Fm-3m", "share_of_atoms": 0.8, "formation_energy_eV_per_atom": -1.365, "structure_is_from": "the Materials Project"}, {"formula": "SnI2", "space_group": "P3m1", "share_of_atoms": 0.2, "formation_energy_eV_per_atom": -0.523, "structure_is_by_analogy": true}], "energy_above_that_mixture_meV_per_atom": 11}, "notes_on_the_results": {"notes": ["Through its 6 I, Li shares edges with 8 Li and 2 Sn, and corners with 6 Li (Li–I–Li 176 to 180°). Through its 6 I, Sn shares edges with 12 Li.", "No moments survive from a start with parallel spins.", "The band gap is indirect, from W to L. The least direct gap lies at L."], "on_the_method": {"known_error": "On compounds with a large volume per atom in our tests, it missed measured formation enthalpies by 0.06 eV per atom and volumes by 1.7% on average. Its competing phases and elements may have used any of our builds. Put on one zero, their energies agreed within 0.13 meV per atom in nine of ten, but about one magnetic run in fifty ended in another state."}}, "run_times": {"relaxation_and_ground_state": ["The learned potential PET-MAD, first guess at the structure, which DFT may not use (15 atoms): 16 s on 4 vCPUs (Intel Xeon).", "Our DFT code, r²SCAN+rVV10 single point, 3 runs (15 atoms): from 8 s (16 k-points) to 18 s (3×3×3 k-mesh, spin-polarised) on 4 vCPUs (Intel Xeon), summing to 40 s.", "Our DFT code, r²SCAN+rVV10 relaxation (15 atoms, 3×3×3 k-mesh, 6 steps): 23 s on 4 vCPUs (Intel Xeon).", "Our DFT code, r²SCAN+rVV10 single point with band energies, 2 runs (15 atoms, 3×3×3 k-mesh): 6 s (bands at 21 k-points) and 7 s (bands at 22 k-points) on 16 vCPUs.", "Our DFT code, r²SCAN+rVV10 single point with band energies (15 atoms, 3×3×3 k-mesh, bands at 7 k-points): 12 s on 4 vCPUs (Intel Xeon).", "Our DFT code, r²SCAN+rVV10+SOC single point with band energies (15 atoms, 16 k-points, bands at 10 k-points): 6 s on 16 vCPUs (AMD EPYC).", "Together these used 11 vCPU-minutes."]}}